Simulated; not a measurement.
{"material": "amorphous Si₀.₆Ta₀.₄O₁.₆N₀.₄ on monolayer WS₂", "family": "amorphous insulators on monolayer channels", "design": {"channel": "WS2", "host": "Si", "guest": "Ta", "share": 0.4, "nitrogen": 0.2}, "what": "one periodic stack of amorphous Si₀.₆Ta₀.₄O₁.₆N₀.₄ and monolayer WS₂, with two interfaces", "formula": "Ta16W12H8N16O68S24Si24", "method": "A stack is periodic, with one perfect trigonal prismatic sheet of 12 formula units between the two faces of a film of the insulator. The film was melted and quenched alone by the learned potential PET-MAD, with every mass set to 25 u, and four hydrogens on each face, which extra anions balance (two H₂O in an oxide). Restraints kept it within 21 Å, the anions apart, and each hydrogen on an anion near its face. That potential, with D3's dispersion, laid the sheet on the film and set the stack's height. Then r²SCAN+rVV10 relaxed its atoms for up to about eight steps at Γ, and r²SCAN at one other k-point lined up the sheet and the film's middle by the potentials at their atoms. The insulator's edges are medians over 6 cells of the glass alone, which PET-MAD quenched and r²SCAN relaxed. They are from PBE0 with 1/ε∞ of exact exchange, in one snapshot of PET-MAD's zero-point and 300 K vibrations. The sheet is cut from the 2H crystal, as r²SCAN+rVV10 relaxes that. Its edges are the free sheet's in HSE06, each moved as spin–orbit coupling moves r²SCAN's. The code is our DFT code, but for the crystal, the spin–orbit shifts and the glass's ε∞, which are VASP's.", "check_against_measurements": {"summary": "This method failed its check, against 20 barriers for holes by photoemission on MoS₂ and WS₂ of one or more layers. A change of insulator was 1.31 eV off (root mean square), where 0.5 was allowed and predicting no change gives 1.28. The values were 1.0 eV off, and the worst, one each of TiO₂ and ZnO, 2.5 eV. Three changes of channel on silica were 0.95 eV off, against 0.57. Six conduction edges by internal photoemission were from 0.4 eV too low to 1.4 eV too high. These figures are from before hydrogen was tethered to the anions in the melt. The channel's gap, which the barrier for electrons subtracts, is unchecked, as are the density, the permittivity and the bonds.", "properties": {}}, "caveats": ["The barriers rest on the dipoles of the film's faces, which the potential and the assumed amount of hydrogen set, and the standard errors leave that out. The potential feels no long-range field, and nothing keeps a film unpolarised. So a stack's barriers are for the film's middle, between faces whose own can differ by 2 eV. An insulator that is grown on a sheet may meet it quite differently, and its screening of the sheet's gap isn't included.", "A stack has a gap if r²SCAN gives it over 0.3 eV at its one k-point. The others are averaged in, and the mean is unsound if they are the majority.", "By our own rule, a cell is partly crystallised if its cations' strongest Bragg peak is over half a perfect crystal's. Glassy ones have 0.15 to 0.4 of it, and some lie between.", "The hybrid's gaps of these glasses can miss those of real films by about 2 eV either way. Silica's is 9.9 eV against a measured 8.9 (Afanas'ev and Stesmans, 2000).", "The quick quench leaves defects in some films, such as molecules of water, or silicon with under four anions."], "against_photoemission": "This very pair wasn't compared. In the check's SiO₂ on monolayer WS₂, the barrier for holes is 0.97 eV above one group's measured value. In the check's SiO₂ on multilayer WS₂, the insulator's conduction edge over the channel's valence edge is 0.59 eV above one group's measured value, and the barrier for holes is 0.85 eV above one group's measured value. Nitrogen moves the valence edge, and this design may miss by another amount.", "this_stack": {"electron_barrier_ev": 1.427, "hole_barrier_ev": 1.947, "r2scan_gap_at_one_k_point_ev": 1.733}, "mean_of_all_stacks": {"electron_barrier_ev": 1.044, "hole_barrier_ev": 2.334, "percent_with_a_gap": 81.25}, "partly_crystallised": false, "strongest_bragg_peak_of_the_cations": 0.201, "closest_pair_across_without_hydrogen": {"atoms": "S–O", "angstrom": 2.89}, "hydrogens_on_no_anion": 0, "oxygens_with_two_or_more_hydrogens": 1, "silicons_with_under_four_anions": 1, "quench_ps": 13.8, "structure_from_learned_potential": {"lattice_angstrom": [[10.97, 0.0, 0.0], [-5.485, 9.5, 0.0], [0.0, 0.0, 27.945]], "sites_fractional": [["W", 0.1779, 0.6712, 0.055], ["S", 0.845, 0.3376, 0.9996], ["S", 0.8446, 0.3383, 0.1117], ["W", 0.3442, 0.004, 0.0553], ["S", 0.0113, 0.6709, 0.9992], ["S", 0.0121, 0.6714, 0.111], ["W", 0.1782, 0.1709, 0.0556], ["S", 0.8458, 0.8385, 0.9996], ["S", 0.8445, 0.8375, 0.1109], ["W", 0.345, 0.5045, 0.055], ["S", 0.0116, 0.1721, 0.0001], ["S", 0.0105, 0.1703, 0.1111], ["W", 0.5117, 0.8375, 0.0548], ["S", 0.1777, 0.504, 0.9995], ["S", 0.1796, 0.5062, 0.1111], ["W", 0.512, 0.3387, 0.0556], ["S", 0.1785, 0.0051, 0.9994], ["S", 0.1782, 0.0044, 0.1112], ["W", 0.6783, 0.6705, 0.055], ["S", 0.3446, 0.3371, 0.9996], ["S", 0.3448, 0.3387, 0.1112], ["W", 0.8442, 0.0043, 0.0553], ["S", 0.5118, 0.671, 0.9987], ["S", 0.5121, 0.6709, 0.1102], ["W", 0.6793, 0.1712, 0.0557], ["S", 0.3449, 0.8382, 0.999], ["S", 0.3449, 0.8378, 0.1104], ["W", 0.8444, 0.5043, 0.0554], ["S", 0.5124, 0.1717, 0.0006], ["S", 0.5112, 0.1706, 0.1112], ["W", 0.0118, 0.8376, 0.0552], ["S", 0.6782, 0.504, 0.9991], ["S", 0.6782, 0.5055, 0.1113], ["W", 0.0111, 0.3384, 0.0558], ["S", 0.6785, 0.0047, 0.9991], ["S", 0.6773, 0.0029, 0.1108], ["Ta", 0.5736, 0.5047, 0.5612], ["N", 0.881, 0.9309, 0.4191], ["O", 0.6846, 0.456, 0.305], ["O", 0.4226, 0.249, 0.4284], ["O", 0.3618, 0.978, 0.4358], ["O", 0.1202, 0.4573, 0.5657], ["O", 0.9407, 0.5575, 0.7028], ["Si", 0.0493, 0.0211, 0.4025], ["Si", 0.5849, 0.0726, 0.6869], ["O", 0.2039, 0.4336, 0.763], ["Si", 0.1585, 0.5707, 0.608], ["Si", 0.6251, 0.7513, 0.8568], ["Si", 0.0575, 0.5948, 0.376], ["O", 0.4139, 0.9355, 0.3444], ["O", 0.6805, 0.103, 0.3199], ["O", 0.2707, 0.6203, 0.8328], ["N", 0.3006, 0.1029, 0.6469], ["O", 0.3516, 0.6918, 0.4234], ["N", 0.1817, 0.211, 0.5613], ["Si", 0.5437, 0.4706, 0.73], ["Ta", 0.3017, 0.8169, 0.397], ["O", 0.0862, 0.4762, 0.3988], ["O", 0.2664, 0.4149, 0.3495], ["O", 0.5732, 0.4347, 0.4968], ["Ta", 0.6063, 0.9338, 0.7969], ["O", 0.4249, 0.83, 0.7769], ["O", 0.9348, 0.1721, 0.8095], ["O", 0.1488, 0.0436, 0.8132], ["Ta", 0.833, 0.2406, 0.7733], ["N", 0.9051, 0.5467, 0.3472], ["O", 0.4947, 0.8138, 0.1948], ["O", 0.2537, 0.9943, 0.7387], ["Si", 0.3254, 0.0973, 0.4527], ["O", 0.58, 0.8732, 0.8636], ["O", 0.165, 0.6614, 0.7531], ["O", 0.8662, 0.6871, 0.645], ["O", 0.0035, 0.2862, 0.3147], ["O", 0.6674, 0.4604, 0.406], ["Ta", 0.2195, 0.3829, 0.5328], ["Ta", 0.8358, 0.1612, 0.2793], ["O", 0.4996, 0.7633, 0.6621], ["O", 0.0248, 0.5976, 0.6112], ["N", 0.6295, 0.6477, 0.7148], ["Si", 0.6243, 0.8626, 0.233], ["N", 0.1738, 0.5172, 0.6633], ["N", 0.8661, 0.9941, 0.3132], ["Ta", 0.4846, 0.8554, 0.6033], ["Si", 0.8369, 0.5331, 0.751], ["Si", 0.2654, 0.0015, 0.7958], ["N", 0.8763, 0.4265, 0.7841], ["N", 0.7595, 0.8417, 0.6364], ["O", 0.0621, 0.5822, 0.2659], ["O", 0.6652, 0.1294, 0.8257], ["Si", 0.022, 0.9984, 0.3031], ["O", 0.457, 0.5065, 0.4247], ["O", 0.3562, 0.116, 0.5095], ["O", 0.7441, 0.6834, 0.3522], ["Ta", 0.0951, 0.4795, 0.7217], ["O", 0.9357, 0.276, 0.7162], ["N", 0.2201, 0.3186, 0.8575], ["O", 0.1463, 0.1651, 0.2938], ["N", 0.6903, 0.8085, 0.7992], ["N", 0.5346, 0.3275, 0.5946], ["O", 0.4937, 0.5945, 0.8582], ["O", 0.2944, 0.7178, 0.5919], ["O", 0.4177, 0.9496, 0.6823], ["O", 0.0066, 0.2145, 0.2249], ["N", 0.6742, 0.0655, 0.7379], ["Si", 0.7629, 0.7633, 0.7522], ["O", 0.8183, 0.317, 0.2553], ["O", 0.2298, 0.8521, 0.8201], ["O", 0.6714, 0.2315, 0.5126], ["O", 0.161, 0.0353, 0.4424], ["O", 0.4111, 0.5114, 0.543], ["O", 0.9958, 0.8927, 0.2574], ["O", 0.7539, 0.775, 0.8921], ["O", 0.8572, 0.9191, 0.7286], ["N", 0.7075, 0.7734, 0.225], ["Ta", 0.868, 0.4986, 0.2763], ["O", 0.5457, 0.8433, 0.285], ["O", 0.4839, 0.0239, 0.5833], ["Si", 0.4679, 0.2559, 0.6506], ["Si", 0.9985, 0.6696, 0.6565], ["Ta", 0.2701, 0.4894, 0.4138], ["O", 0.0005, 0.9005, 0.585], ["Si", 0.6031, 0.7001, 0.6595], ["Si", 0.7429, 0.5339, 0.3564], ["Ta", 0.7678, 0.8638, 0.3666], ["O", 0.758, 0.6686, 0.5596], ["O", 0.4471, 0.445, 0.7769], ["Si", 0.2756, 0.9651, 0.6836], ["Si", 0.8469, 0.7777, 0.6021], ["O", 0.6742, 0.0428, 0.6461], ["Ta", 0.3265, 0.4784, 0.8186], ["O", 0.579, 0.2149, 0.6768], ["O", 0.4732, 0.0835, 0.8953], ["N", 0.1917, 0.3754, 0.4677], ["O", 0.5763, 0.8223, 0.56], ["O", 0.5526, 0.5722, 0.6229], ["Si", 0.5499, 0.1732, 0.8484], ["Ta", 0.072, 0.1445, 0.8419], ["O", 0.7343, 0.0338, 0.2283], ["Si", 0.5297, 0.4152, 0.4391], ["Si", 0.5567, 0.9413, 0.33], ["Si", 0.8438, 0.7671, 0.2382], ["Si", 0.131, 0.2675, 0.3357], ["O", 0.8527, 0.6275, 0.2317], ["Si", 0.2622, 0.7333, 0.7983], ["O", 0.4541, 0.3636, 0.6874], ["O", 0.669, 0.4366, 0.7425], ["Ta", 0.8292, 0.0118, 0.6739], ["O", 0.4243, 0.1222, 0.809], ["O", 0.6056, 0.8821, 0.3757], ["O", 0.1967, 0.6904, 0.3419], ["O", 0.137, 0.8195, 0.6684], ["O", 0.6369, 0.3404, 0.8574], ["Ta", 0.1288, 0.0836, 0.6099], ["Ta", 0.5216, 0.1806, 0.5464], ["O", 0.1074, 0.7236, 0.4164], ["O", 0.8568, 0.688, 0.7667], ["O", 0.0686, 0.9482, 0.3515], ["O", 0.9838, 0.0434, 0.8969], ["N", 0.0051, 0.1145, 0.6487], ["O", 0.0925, 0.1799, 0.385], ["H", 0.4107, 0.805, 0.2088], ["H", 0.141, 0.6379, 0.2883], ["H", 0.9878, 0.1733, 0.1931], ["H", 0.0904, 0.2179, 0.2383], ["H", 0.7233, 0.392, 0.8392], ["H", 0.7325, 0.7168, 0.9202], ["H", 0.5112, 0.1196, 0.9268], ["H", 0.9045, 0.9463, 0.8998]]}, "structure_after_r2scan": {"lattice_angstrom": [[10.97, 0.0, 0.0], [-5.485, 9.5, 0.0], [0.0, 0.0, 27.945]], "sites_fractional": [["W", 0.2629, 0.7412, 0.0539], ["S", 0.9294, 0.4076, 0.9977], ["S", 0.9292, 0.4078, 0.1103], ["W", 0.429, 0.0743, 0.0537], ["S", 0.0961, 0.7411, 0.9978], ["S", 0.096, 0.7407, 0.1102], ["W", 0.2629, 0.2412, 0.054], ["S", 0.9299, 0.9078, 0.9983], ["S", 0.9294, 0.9077, 0.1103], ["W", 0.4291, 0.5742, 0.054], ["S", 0.0963, 0.2416, 0.998], ["S", 0.0963, 0.2415, 0.1101], ["W", 0.596, 0.9078, 0.054], ["S", 0.2626, 0.5744, 0.9977], ["S", 0.2623, 0.5742, 0.11], ["W", 0.5958, 0.4084, 0.054], ["S", 0.2621, 0.0745, 0.9977], ["S", 0.2631, 0.0745, 0.1102], ["W", 0.7626, 0.7409, 0.0539], ["S", 0.429, 0.4077, 0.9977], ["S", 0.4295, 0.4081, 0.1104], ["W", 0.9294, 0.0747, 0.054], ["S", 0.5954, 0.7407, 0.9978], ["S", 0.5969, 0.741, 0.1096], ["W", 0.7631, 0.2412, 0.054], ["S", 0.4295, 0.9075, 0.9976], ["S", 0.4294, 0.9087, 0.1099], ["W", 0.9292, 0.5742, 0.0539], ["S", 0.5969, 0.2422, 0.9981], ["S", 0.5958, 0.2411, 0.11], ["W", 0.0965, 0.9078, 0.0541], ["S", 0.7625, 0.5744, 0.9976], ["S", 0.7625, 0.5745, 0.1102], ["W", 0.0959, 0.408, 0.054], ["S", 0.763, 0.0744, 0.9978], ["S", 0.7626, 0.0744, 0.1103], ["Ta", 0.5526, 0.4981, 0.5599], ["N", 0.8389, 0.8745, 0.4208], ["O", 0.6468, 0.3944, 0.308], ["O", 0.3828, 0.2039, 0.4291], ["O", 0.3196, 0.9331, 0.4355], ["O", 0.1092, 0.4546, 0.5682], ["O", 0.9274, 0.5638, 0.702], ["Si", 0.0084, 0.9719, 0.4062], ["Si", 0.5711, 0.0763, 0.6866], ["O", 0.196, 0.4466, 0.7632], ["Si", 0.1475, 0.5753, 0.6079], ["Si", 0.6194, 0.7615, 0.855], ["Si", 0.0211, 0.5446, 0.3777], ["O", 0.3777, 0.8846, 0.3445], ["O", 0.6443, 0.047, 0.3205], ["O", 0.2608, 0.6306, 0.8337], ["N", 0.2856, 0.1042, 0.6487], ["O", 0.3143, 0.6451, 0.4254], ["N", 0.1901, 0.2149, 0.5644], ["Si", 0.5302, 0.475, 0.7287], ["Ta", 0.265, 0.7703, 0.3976], ["O", 0.0499, 0.4252, 0.4], ["O", 0.2289, 0.363, 0.3514], ["O", 0.5316, 0.3849, 0.4994], ["Ta", 0.5957, 0.9425, 0.7958], ["O", 0.4126, 0.8396, 0.7776], ["O", 0.9184, 0.176, 0.8085], ["O", 0.1287, 0.0462, 0.8144], ["Ta", 0.8195, 0.2487, 0.7729], ["N", 0.8687, 0.4944, 0.349], ["O", 0.4557, 0.7462, 0.1963], ["O", 0.2383, 0.9946, 0.7403], ["Si", 0.2863, 0.0526, 0.4545], ["O", 0.581, 0.8887, 0.8626], ["O", 0.1513, 0.671, 0.7541], ["O", 0.8519, 0.6879, 0.6419], ["O", 0.9669, 0.2329, 0.314], ["O", 0.6327, 0.4129, 0.4089], ["Ta", 0.2059, 0.3782, 0.5345], ["Ta", 0.798, 0.1033, 0.2795], ["O", 0.4893, 0.7712, 0.6599], ["O", 0.0136, 0.6019, 0.6102], ["N", 0.6155, 0.65, 0.7111], ["Si", 0.5854, 0.8012, 0.2349], ["N", 0.1637, 0.5294, 0.6644], ["N", 0.8291, 0.9391, 0.316], ["Ta", 0.47, 0.8664, 0.602], ["Si", 0.8236, 0.5391, 0.7502], ["Si", 0.2473, 0.0068, 0.7976], ["N", 0.8673, 0.4365, 0.7837], ["N", 0.743, 0.8392, 0.6308], ["O", 0.0224, 0.5175, 0.2697], ["O", 0.6487, 0.1391, 0.8243], ["Si", 0.9872, 0.9453, 0.3074], ["O", 0.4238, 0.4634, 0.4258], ["O", 0.3261, 0.0776, 0.5106], ["O", 0.709, 0.6295, 0.3516], ["Ta", 0.0836, 0.4888, 0.7225], ["O", 0.9257, 0.2886, 0.7165], ["N", 0.2068, 0.3278, 0.856], ["O", 0.1108, 0.111, 0.2975], ["N", 0.6759, 0.8127, 0.7965], ["N", 0.5199, 0.3285, 0.5949], ["O", 0.4854, 0.6063, 0.8586], ["O", 0.2814, 0.7225, 0.5908], ["O", 0.4036, 0.9518, 0.6834], ["O", 0.963, 0.1359, 0.2254], ["N", 0.6605, 0.0736, 0.7375], ["Si", 0.7463, 0.7662, 0.7494], ["O", 0.78, 0.2579, 0.255], ["O", 0.2159, 0.8588, 0.8222], ["O", 0.6484, 0.2104, 0.5116], ["O", 0.1208, 0.9929, 0.447], ["O", 0.3992, 0.5137, 0.5366], ["O", 0.9608, 0.8362, 0.2628], ["O", 0.7501, 0.7847, 0.8893], ["O", 0.8408, 0.9191, 0.7239], ["N", 0.6723, 0.7148, 0.2275], ["Ta", 0.8282, 0.4383, 0.278], ["O", 0.5072, 0.7847, 0.2869], ["O", 0.466, 0.0358, 0.5863], ["Si", 0.4532, 0.2572, 0.6503], ["Si", 0.9848, 0.6731, 0.6552], ["Ta", 0.2349, 0.4446, 0.4146], ["O", 0.9855, 0.8985, 0.5806], ["Si", 0.5863, 0.7008, 0.6558], ["Si", 0.7072, 0.4803, 0.3582], ["Ta", 0.7269, 0.8072, 0.3683], ["O", 0.7382, 0.6595, 0.5571], ["O", 0.4385, 0.4562, 0.7764], ["Si", 0.2615, 0.9674, 0.6852], ["Si", 0.8323, 0.7751, 0.5979], ["O", 0.6588, 0.0457, 0.6452], ["Ta", 0.3184, 0.4901, 0.8187], ["O", 0.5648, 0.2181, 0.677], ["O", 0.4622, 0.0872, 0.8961], ["N", 0.1604, 0.3405, 0.4711], ["O", 0.5613, 0.839, 0.5572], ["O", 0.5277, 0.5708, 0.6194], ["Si", 0.5343, 0.1798, 0.8491], ["Ta", 0.0566, 0.1528, 0.8429], ["O", 0.6933, 0.9725, 0.2296], ["Si", 0.4924, 0.3691, 0.4404], ["Si", 0.5195, 0.8862, 0.3311], ["Si", 0.8089, 0.7112, 0.2429], ["Si", 0.0926, 0.2155, 0.3377], ["O", 0.8194, 0.5726, 0.235], ["Si", 0.2496, 0.7422, 0.7994], ["O", 0.4389, 0.3659, 0.6868], ["O", 0.6559, 0.4412, 0.7415], ["Ta", 0.8135, 0.0079, 0.6686], ["O", 0.4045, 0.1305, 0.8116], ["O", 0.5664, 0.8288, 0.3776], ["O", 0.161, 0.6409, 0.3436], ["O", 0.1212, 0.8245, 0.6682], ["O", 0.6201, 0.3467, 0.8594], ["Ta", 0.117, 0.0774, 0.6092], ["Ta", 0.5013, 0.1822, 0.543], ["O", 0.0709, 0.6738, 0.4178], ["O", 0.8411, 0.693, 0.7653], ["O", 0.035, 0.8995, 0.3565], ["O", 0.9682, 0.0655, 0.8998], ["N", 0.9898, 0.1135, 0.6448], ["O", 0.0487, 0.1299, 0.3879], ["H", 0.3721, 0.7412, 0.2093], ["H", 0.1019, 0.5802, 0.2907], ["H", 0.9338, 0.0727, 0.1984], ["H", 0.0512, 0.1486, 0.2385], ["H", 0.7072, 0.4021, 0.8421], ["H", 0.7292, 0.7163, 0.9143], ["H", 0.5207, 0.0958, 0.9232], ["H", 0.8943, 0.9663, 0.9022]]}, "definitions": "The barrier for holes is the channel's valence edge less the insulator's, and that for electrons is the insulator's conduction edge less the channel's. By our own rule, the glass's valence edge passes over one filled level for every 20 anions, which in oxides usually puts it 0.2 to 0.7 eV under the highest, and with nitrogen can put it further. Its conduction edge passes over up to as many empty levels that are spread over fewer than ten atoms.", "run_times": ["r²SCAN and HSE06 on the channel in our DFT code, 2 runs (3 to 12 atoms): 22 to 28 s each on 16 vCPUs (AMD EPYC, Intel Xeon).", "melt, quench and vibrations of the glass with PET-MAD, 6 runs (105 atoms): 845 to 952 s each on 4 vCPUs (Intel Xeon).", "r²SCAN relaxation of the glass in our DFT code, 6 runs (105 atoms): 141 to 367 s each on 16 vCPUs (AMD EPYC, Intel Xeon).", "levels of the glass in our DFT code, once with HSE06 and twice with dielectric-dependent PBE0, 6 runs (105 atoms): 187 to 433 s each on 16 vCPUs (AMD EPYC, Intel Xeon).", "melt and quench of the film with PET-MAD, 16 runs (132 atoms): 909 to 2,405 s each on 4 vCPUs (AMD EPYC, Intel Xeon).", "relaxation of the sheet on the film with PET-MAD and D3, 16 runs (168 atoms): 237 to 1,228 s each on 4 vCPUs (AMD EPYC, Intel Xeon).", "r²SCAN+rVV10 relaxation of the stack in our DFT code, 16 runs (168 atoms): 63 to 163 s each on 16 vCPUs (AMD EPYC, Intel Xeon)."]}